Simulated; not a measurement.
{"formula": "CoNb2O6", "space_group": "Pbcn", "property": "relaxed structure and ground state", "method": {"name": "r²SCANh", "program": "dft", "in_general": "The crystal is relaxed with density functional theory in a plane-wave PAW code, using r²SCANh, a hybrid of r²SCAN with a tenth of exact exchange, with spin. DFT starts from a learned potential's guess (PET-MAD or PET-OMat) where that lies near the starting structure, and from the starting structure too where the guess goes far. A few collinear magnetic orders are tried wherever a moment survives, and the relaxation keeps the starting symmetry unless such an order lowers it. All this is at 0 K, for perfectly ordered crystals, without zero-point energy, spin–orbit coupling, a Hubbard U or long-range dispersion forces. Here r²SCAN relaxes each crystal first and searches its magnetic orders. r²SCANh then relaxes it again on a coarser k-mesh, and its energy is corrected to the usual mesh by the change that r²SCAN shows between the two. That leaves an error of about 2 meV per atom in an insulator, and up to 20 in a metal. Where both functionals give a crystal no moments and a gap of over 0.15 eV, and r²SCAN shows that the coarser mesh displaces its structure, that is corrected in the same way.", "caveats": ["The hcp Co that was compared keeps the crystal's symmetry. In our tests in HSE06, a state of its d orbitals with lower symmetry lay up to 0.11 eV per atom below that, though still above fcc Co."]}, "notes": ["The hcp Co that was compared keeps the crystal's symmetry. In our tests in HSE06, a state of its d orbitals with lower symmetry lay up to 0.11 eV per atom below that, though still above fcc Co."], "structure": {"cell": {"a": 14.107, "b": 5.719, "c": 5.027}, "sites": [["Co", "4c", 0, 0.1577, 0.25], ["Nb", "8d", 0.1596, 0.3184, 0.7475], ["O", "8d", 0.0786, 0.1188, 0.9072], ["O", "8d", 0.0957, 0.3941, 0.4241], ["O", "8d", 0.2444, 0.3756, 0.077]], "relaxed_in": "r²SCANh", "starting_structure": "a measured one from the Crystallography Open Database", "before_relaxation": {"space_group": "Pbcn", "cell": {"a": 14.148, "b": 5.712, "c": 5.045}, "sites": [["Co", "4c", 0, 0.1818, 0.25], ["Nb", "8d", 0.1616, 0.3242, 0.7445], ["O", "8d", 0.0753, 0.1153, 0.8884], ["O", "8d", 0.0952, 0.3966, 0.4329], ["O", "8d", 0.2477, 0.3762, 0.0693]]}}, "values": {"volume_Å3_per_atom": 11.26, "density_g_per_cm3": 5.58, "formation_energy_eV_per_atom": -2.626, "band_gap_eV": 2.99, "least_direct_gap_eV": 3.03, "magnetic_order": "ferromagnetic", "net_spin_moment_μB_per_formula_unit": 3.0, "largest_atomic_spin_moment_μB": 2.6}, "measured": ["Measured at an unlisted temperature: a = 14.148 Å, b = 5.712 Å and c = 5.045 Å (Weitzel, Zeitschrift für Kristallographie 144, 238, 1976; COD 8103680). The relaxed volume is 0.5% smaller. In the measured cell, the relaxed fractional coordinates put every atom within 0.14 Å of its measured place."], "notes_on_the_results": {"notes": ["Relaxed CoNb₂O₆: space group Pbcn, 36 atoms in the primitive cell, 11.26 Å³ per atom, 5.58 g/cm³", "Neighbours: Co has 6 O (2 at 2.06, 2 at 2.09 and 2 at 2.10 Å) [CoO₆ octahedron, angles 81 to 100°]. Nb has 6 O at 1.80 to 2.29 Å [NbO₆ octahedron, uneven bonds, angles 76 to 106°]. O1 has 1 Nb at 1.80 Å and 2 Co at 2.06 and 2.09 Å. O2 has 2 Nb at 1.91 and 2.07 Å and 1 Co at 2.10 Å. O3 has 3 Nb (1 at 1.95, 1 at 2.07 and 1 at 2.29 Å). The shortest Co–Co distance is 3.09 Å, Nb–Nb 3.26 Å and Co–Nb 3.49 Å.", "Formation energy: −2.626 eV per atom, from ferromagnetic fcc Co (space group Fm-3m; r²SCANh puts this form 136 meV per atom lower than hcp Co), bcc Nb (space group Im-3m) and O₂ molecules.", "Magnetism: undecided, since r²SCANh can't rank its best parallel and opposed orders. The results here are for the one that is ferromagnetic, with a net moment of 3.00 μB per formula unit (μ₀M = 0.345 T). The moments within atomic spheres, whose radii are about 0.4 of each atom's shortest bond and so grow with it, are Co 2.60, O1 0.05 μB. r²SCAN searched the magnetic orders from 12 collinear starts, and its best with opposed spins was then relaxed in r²SCANh, as were parallel spins. In r²SCANh it lies 0.2 meV per Co below them, which is too little to rank them. In r²SCAN itself, the best order with opposed spins lies 0.6 meV per Co below parallel spins.", "r²SCAN had relaxed the crystal to 11.29 Å³ per atom.", "Band gap (r²SCANh): 2.99 eV, indirect, from Γ to a point near k = (0, 0.33, 0). Both edges belong to the minority spin. The least direct gap within one spin is 3.03 eV, at Γ. On this structure r²SCAN's gap is 1.50 eV, and direct. Here k is in the reciprocal axes of the conventional cell."]}, "run_times": {"this_calculation": ["The learned potential PET-OMat, first guess at the structure, which DFT may not use (36 atoms): 11 s on 4 vCPUs (Intel Xeon).", "r²SCAN single point, 10 runs: from 10 s (36 atoms, 18 k-points, light settings) to 68 s (72 atoms, 3 k-points, spin-polarised) on 4 vCPUs, summing to 5.4 min.", "r²SCAN single point, 14 runs (spin-polarised): from 8 s (36 atoms, 18 k-points, light settings) to 78 s (72 atoms, 48 k-points) on 16 vCPUs, summing to 8.8 min.", "r²SCAN relaxation (36 atoms, 24 k-points, spin-polarised, 6 steps): 25 s on 16 vCPUs (Intel Xeon).", "r²SCANh single point, 2 runs (36 atoms, spin-polarised): 40 s (6 k-points) and 2.0 min (18 k-points) on 16 vCPUs (Intel Xeon).", "r²SCANh single point (72 atoms, 3 k-points, spin-polarised): 34 s on 32 vCPUs (AMD EPYC).", "PBEsol+U single point, 2 runs (36 atoms, 9 k-points, spin-polarised): 13 to 22 s each on 4 vCPUs.", "PBEsol+U single point, 2 runs (72 atoms, 9 k-points, spin-polarised): 10 to 38 s each on 16 vCPUs.", "PBEsol+U search for the lowest filling of the orbitals (36 atoms, 9 k-points, spin-polarised, light settings): 3.6 min on 4 vCPUs (AMD EPYC).", "PBEsol+U search for the lowest filling of the orbitals (72 atoms, 9 k-points, spin-polarised, light settings): 5.2 min on 16 vCPUs (Intel Xeon).", "r²SCANh single point (36 atoms, 6 k-points, spin-polarised): 5.5 min on 16 vCPUs (Intel Xeon).", "r²SCANh single point (72 atoms, 3 k-points, spin-polarised): 15 min on 32 vCPUs (Intel Xeon).", "r²SCANh relaxation (72 atoms, 3 k-points, spin-polarised, 6 steps): 4.6 min on 32 vCPUs (Intel Xeon).", "r²SCANh relaxation (36 atoms, 6 k-points, spin-polarised, 5 steps): 2.2 min on 16 vCPUs (Intel Xeon).", "r²SCAN single point with band energies, 2 runs (36 atoms, 100 k-points, spin-polarised): 47 s (bands at 11 k-points) and 56 s (bands at 48 k-points) on 16 vCPUs.", "Together these used 19 vCPU-hours."]}}